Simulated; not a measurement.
{"formula": "Cr3AsN", "space_group": "I4/mcm", "property": "Bader charges", "method": {"name": "r²SCAN, with Bader's analysis of the density", "program": "our DFT code", "known_error": "In our tests on over 100 crystals, our DFT code's and VASP's mean charges of an element differed by 0.01 e in the median, and by about 0.3 e at most, in perchlorates, where our DFT code's match a calculation with all the electrons."}, "notes": ["Sites are numbered by element in the order of the structure's list, and are given only where an element's atoms differ by 0.05 e or more.", "A Bader charge is not an oxidation state: in a salt it's usually smaller, and in an alloy it also counts how the atoms share the space.", "Our own script averages the atoms' charges, and gives any maximum of the density on a bond between two like atoms of a non-metal or metalloid to those atoms.", "Electrons between the atoms, as in an electride, count as an atom's unless the density has a maximum there.", "The remaining notes are on the crystal's structure and ground state.", "A real form can lie above another if it is made at high pressure or temperature. DFT can also misrank two forms, as r²SCAN puts rutile above anatase, and hcp Co above bcc.", "r²SCAN can give a metal moments that are too large, or that the real one lacks, and can choose the wrong order.", "r²SCAN's large moments on Cr made several metals' volumes over 5% too large in our tests.", "r²SCAN puts the magnetic metals Cr, Fe and Co too low in energy beside many of their compounds, so this crystal's energy above the hull may be too high."], "caution": "The crystal's structure or ground state is in some doubt; see the notes after the results.", "structure": {"cell": {"a": 5.357, "c": 8.293}, "sites": [["Cr", "4a", 0, 0, 0.25], ["Cr", "8h", 0.1737, 0.6737, 0], ["As", "4b", 0, 0.5, 0.25], ["N", "4c", 0, 0, 0]], "relaxed_in": "r²SCAN", "starting_structure": "a measured one from the Crystallography Open Database"}, "values": {"mean_charges_e": {"Cr": 0.93, "As": -1.13, "N": -1.67}, "charges_of_unlike_sites_e": {"Cr1": 1.02, "Cr2": 0.89}, "mean_basin_volumes_Å3": {"Cr": 10.2, "As": 19.2, "N": 9.8}}, "ground_state": {"method": "r²SCAN", "program": "our DFT code", "energy_above_hull_meV_per_atom": 137, "magnetic_order": "ferrimagnetic", "kind_of_order_is_decided_in_this_method": false}, "notes_on_the_results": {"notes": ["The remaining notes are on the crystal's structure and ground state.", "Another structure of this formula, one built by analogy in space group Cmcm, lies 26 meV per atom below the crystal.", "The magnetic order is undecided, since the lowest states are too close to rank with confidence."]}, "run_times": {"this_property": ["Our DFT code, r²SCAN single point with Bader charges (10 atoms, 9×9×9 k-mesh, spin-polarised): 44 s on 4 vCPUs (AMD EPYC)."]}}